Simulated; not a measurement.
{"formula": "Rb6Mn3Br14", "space_group": "P3", "property": "magnetic ground state among collinear orders", "method": {"name": "r²SCAN+U+rVV10 (U = 1.7 eV on Mn)", "program": "dft", "known_error": "On oxides and halides with a U in our tests, it told rightly whether a magnet has a net moment or is an antiferromagnet in 158 of 184, missed measured ordered moments by 0.3 μB on average, and gave an order to 10 of 11 that really have none. Its competing phases and elements may have used any of our builds. Put on one zero, their energies agreed within 0.13 meV per atom in nine of ten, but about one magnetic run in fifty ended in another state."}, "notes": ["The moments are spins alone, and a site's is that within a sphere whose radius is about 0.4 of its atom's shortest bond.", "A label such as Mn1 counts that element's sites, in the structure's order.", "The polarisation is averaged over about 0.1 eV."], "caution": "Some of these results are doubtful; see the notes after them.", "structure": {"cell": {"a": 11.912, "c": 6.764}, "sites": [["Rb", "3d", 0.0439, 0.4749, 0], ["Rb", "3d", 0.2878, 0.1992, 0.4997], ["Mn", "1a", 0, 0, 0.0722], ["Mn", "1b", "1/3", "2/3", 0.5767], ["Mn", "1c", "2/3", "1/3", 0.7412], ["Br", "1a", 0, 0, 0.7045], ["Br", "1b", "1/3", "2/3", 0.208], ["Br", "3d", 0.0686, 0.2237, 0.1975], ["Br", "3d", 0.1886, 0.7482, 0.7003], ["Br", "3d", 0.4691, 0.2593, 0.9535], ["Br", "3d", 0.5393, 0.1363, 0.5309]], "relaxed_in": "r²SCAN+U+rVV10 (U = 1.7 eV on Mn)", "starting_structure": "a calculated one from the Alexandria database"}, "values": {"magnetic_order": "ferromagnetic", "kind_of_order_is_decided_in_this_method": false, "net_moment_μB_per_formula_unit": 13.0, "magnetisation_T": 0.18, "site_moments_μB": {"Mn1": 4.39, "Mn2": 4.4, "Mn3": 3.66, "Br5": -0.09, "Br6": -0.09}, "spin_polarisation_at_fermi_level_percent": 100, "whole_band_gap_of_the_insulating_spin_eV": 3.14, "list_of_orders": [{"order": "parallel spins", "energy_meV_per_magnetic_atom": 0}, {"order": "spins opposed in none of the Mn1–Mn1 pairs at 6.76 Å, all of the Mn2–Mn3 pairs at 6.97 Å and none of the Mn1–Mn3 pairs at 7.23 Å", "energy_meV_per_magnetic_atom": 1.3}, {"order": "spins opposed in none of the Mn1–Mn1 pairs at 6.76 Å, 1/3 of the Mn2–Mn3 pairs at 6.97 Å and 1/3 of the Mn1–Mn3 pairs at 7.23 Å", "energy_meV_per_magnetic_atom": 1.9}, {"order": "spins opposed in all of the Mn1–Mn1 pairs at 6.76 Å, none of the Mn2–Mn3 pairs at 6.97 Å and none of the Mn1–Mn3 pairs at 7.23 Å", "energy_meV_per_magnetic_atom": 2.3}]}, "ground_state": {"method": "r²SCAN+U+rVV10", "program": "dft", "energy_above_hull_meV_per_atom": 59}, "notes_on_the_results": {"notes": ["By their coarse meshes of k-points, the list's energies can be several meV off.", "The magnetic order is undecided, since the lowest states are too close to rank with confidence. One of them has a net moment of 3.0 μB per formula unit, and the values are for another.", "This is the lowest state found from 24 collinear starts. The list's distances and energies, per Mn, are from rougher runs with fewer k-points, on the structure relaxed from parallel spins. With the two compared states relaxed and with the full k-points, the best other state lies 0.7 meV per Mn higher. The list leaves out further states, from +2.2 up.", "The Mn ions lie on a symmetry axis and, by a rough count from the net moment, may have their d level partly filled. Uniform strains that split it led to no clearly lower state, but no run started from a Jahn–Teller distortion that alternates from ion to ion. So r²SCAN+U+rVV10 could have missed a gap that needs such a distortion, or an order of the orbitals or charges.", "The electrons with a U may settle in several states, and this is the lowest that a search found in this cell.", "The ground state's Fermi level lies about 0.1 eV below a gap of about 2.3 eV, with 2 holes between them for every 23 atoms. It is a half-metal, with its gap in the minority spin.", "The crystal comes out as a metal with its U, which suits insulators: a U favours moments, and an order of charges or orbitals that would open a gap can be missed."]}}